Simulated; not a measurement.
{"formula": "GaAl4Sb5", "space_group": "Imm2", "property": "electronic permittivity and Born charges", "method": {"name": "HSE06 perturbation theory, with the ions held, on the structure from r²SCAN+rVV10", "program": "dft", "known_error": "In our tests of HSE06 on 19 crystals without moments, the electronic permittivity was typically 2% from the measured one, and at worst 35% too low."}, "notes": ["Those differ slightly, which adds to the error of any difference between the runs, and can by itself fail a check.", "The indices and the reflectance, at normal incidence, hold well below the gap and above the vibrations, and the polarisability is by Clausius and Mossotti's relation. A single permittivity is a mean over directions, and the single index and the reflectance follow from the mean electronic permittivity. The principal indices are listed lowest first, and the birefringence is their spread.", "Tensors have x along a and y in the plane of a and b, and a Born tensor is that of the atom at its site's listed position, with a row for each direction of the field. An element's sites are numbered in the structure's order.", "The structure's stability wasn't tested in HSE06.", "The values leave out spin–orbit coupling.", "The remaining notes are on the crystal's structure and ground state.", "The gap in r²SCAN+rVV10 is typically 20 to 30% too narrow, by our tests.", "With spin–orbit coupling a gap in r²SCAN+rVV10 is usually too narrow, so it needn't be nearer the real one than the gap without."], "caution": "Some of these results are doubtful; see the notes after them.", "structure": {"cell": {"a": 4.35, "b": 21.729, "c": 6.142}, "sites": [["Ga", "2a", 0, 0, 0], ["Al", "4d", 0, 0.1996, 0.0005], ["Al", "4d", 0, 0.4004, 0.0001], ["Sb", "2b", 0, 0.5, 0.7476], ["Sb", "4d", 0, 0.0994, 0.7503], ["Sb", "4d", 0, 0.2999, 0.7506]], "relaxed_in": "r²SCAN+rVV10", "starting_structure": "a calculated one from the Materials Project"}, "values": {"electronic_permittivity": 10.5, "refractive_index": 3.25, "principal_refractive_indices": [3.239, 3.244, 3.253], "birefringence": 0.014, "reflectance_below_the_gap": 0.28, "electronic_polarisability_Å3_per_formula_unit": 52.7, "electronic_permittivity_tensor": [[10.6, 0, 0], [0, 10.5, 0], [0, 0, 10.5]], "born_charges_e": [{"site": "Ga", "mean": 1.93, "tensor": [[1.99, 0, 0], [0, 1.92, 0], [0, 0, 1.89]]}, {"site": "Al1", "mean": 1.85, "tensor": [[1.83, 0, 0], [0, 1.88, 0.05], [0, 0.02, 1.84]]}, {"site": "Al2", "mean": 1.78, "tensor": [[1.76, 0, 0], [0, 1.76, 0.11], [0, -0.15, 1.81]]}, {"site": "Sb1", "mean": -1.76, "tensor": [[-1.77, 0, 0], [0, -1.8, 0], [0, 0, -1.72]]}, {"site": "Sb2", "mean": -1.82, "tensor": [[-1.82, 0, 0], [0, -1.79, -0.04], [0, -0.12, -1.84]]}, {"site": "Sb3", "mean": -1.89, "tensor": [[-1.88, 0, 0], [0, -1.91, -0.05], [0, 0.04, -1.89]]}]}, "ground_state": {"method": "r²SCAN+rVV10", "program": "dft", "energy_above_hull_meV_per_atom": 1, "magnetic_order": "none"}, "notes_on_the_results": {"notes": ["The field's k-mesh was a little too coarse. So HSE06's response is corrected by two thirds of the change that r²SCAN shows from that mesh to a converged one, since HSE06's electronic permittivity changed by about that share in our tests. Uncorrected, the mean electronic permittivity is 10.20.", "Where the gap without exact exchange is narrow or closed, as it is here, HSE06's electronic permittivity can be far off."]}, "run_times": {"this_property": ["HSE06 single point (10 atoms, 15 k-points): 14 s on 16 vCPUs (AMD EPYC).", "HSE06 DFPT permittivity and Born charges with their ground state (10 atoms, 15 k-points): 6.7 min on 16 vCPUs (AMD EPYC).", "HSE06 DFPT permittivity and Born charges with their ground state (10 atoms, 64 k-points): 22 min on 32 vCPUs (AMD EPYC).", "r²SCAN DFPT permittivity and Born charges with their ground state (10 atoms, 15 k-points): 61 s on 4 vCPUs (AMD EPYC).", "r²SCAN DFPT permittivity and Born charges with their ground state (10 atoms, 64 k-points): 93 s on 16 vCPUs (AMD EPYC).", "r²SCAN DFPT permittivity and Born charges with their ground state (10 atoms, 64 k-points, 432-point k-mesh for the density and further k-points of its own for the field's response): 61 s on 16 vCPUs (Intel Xeon).", "Together these used 14 vCPU-hours."]}}